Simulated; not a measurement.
{"formula": "SrCaMgSi2O7", "space_group": "P2_1", "property": "electric field gradients and quadrupole couplings", "method": {"name": "r²SCAN", "program": "dft", "known_error": "In our tests on 74 crystals, 83 quadrupole couplings of various elements lay typically 10% from the measured ones, and within 25% four times in five, though small ones can be far off."}, "notes": ["The gradients are for atoms at rest. Vzz is the tensor's principal value of largest size. A coupling is the size of eQVzz/h, for the isotope's tabulated quadrupole moment Q (Stone, IAEA, INDC(NDS)-0833, 2021). A site's number counts its element's sites in the structure's order.", "The remaining notes are on the crystal's structure and ground state.", "The gap in r²SCAN is typically 20 to 30% too narrow, by our tests."], "values": {"sites": {"Sr": {"Vzz_1e21_V_per_m2": -6.57, "asymmetry": 0.25, "isotope": "87Sr", "quadrupole_coupling_size_MHz": 48.4, "highest_NQR_line_MHz": 8.03}, "Ca": {"Vzz_1e21_V_per_m2": -2.56, "asymmetry": 0.19, "isotope": "43Ca", "quadrupole_coupling_size_MHz": 2.52, "highest_NQR_line_MHz": 0.538}, "Mg": {"Vzz_1e21_V_per_m2": 0.95, "asymmetry": 0.18, "Vzz_axis": "at 53° to its shortest bond (to O)", "isotope": "25Mg", "quadrupole_coupling_size_MHz": 4.55, "highest_NQR_line_MHz": 1.36}, "Si1": {"Vzz_1e21_V_per_m2": 3.69, "asymmetry": 0.74}, "Si2": {"Vzz_1e21_V_per_m2": 3.75, "asymmetry": 0.7}, "O1": {"Vzz_1e21_V_per_m2": 3.74, "asymmetry": 0.06, "isotope": "17O", "quadrupole_coupling_size_MHz": 2.31, "highest_NQR_line_MHz": 0.694}, "O2": {"Vzz_1e21_V_per_m2": 3.58, "asymmetry": 0.09, "isotope": "17O", "quadrupole_coupling_size_MHz": 2.22, "highest_NQR_line_MHz": 0.664}, "O3": {"Vzz_1e21_V_per_m2": 3.9, "asymmetry": 0.13, "isotope": "17O", "quadrupole_coupling_size_MHz": 2.42, "highest_NQR_line_MHz": 0.722}, "O4": {"Vzz_1e21_V_per_m2": 4.26, "asymmetry": 0.27, "isotope": "17O", "quadrupole_coupling_size_MHz": 2.64, "highest_NQR_line_MHz": 0.779}, "O5": {"Vzz_1e21_V_per_m2": 3.91, "asymmetry": 0.2, "isotope": "17O", "quadrupole_coupling_size_MHz": 2.42, "highest_NQR_line_MHz": 0.72}, "O6": {"Vzz_1e21_V_per_m2": 4.22, "asymmetry": 0.3, "isotope": "17O", "quadrupole_coupling_size_MHz": 2.61, "highest_NQR_line_MHz": 0.77}, "O7": {"Vzz_1e21_V_per_m2": 6.37, "asymmetry": 0.34, "isotope": "17O", "quadrupole_coupling_size_MHz": 3.94, "highest_NQR_line_MHz": 1.16}}}, "structure": {"cell": {"a": 5.075, "b": 7.948, "c": 7.895, "beta": 91.08}, "sites": [["Sr", "2a", 0.0132, 0, 0.0874], ["Ca", "2a", -0.005, 0.6573, 0.4153], ["Mg", "2a", 0.4963, 0.8335, 0.7464], ["Si", "2a", 0.4296, 0.4766, 0.6015], ["Si", "2a", 0.4448, 0.1958, 0.8803], ["O", "2a", 0.2395, 0.696, 0.1216], ["O", "2a", 0.255, 0.9834, 0.3997], ["O", "2a", 0.2777, 0.4168, 0.429], ["O", "2a", 0.2941, 0.0247, 0.8207], ["O", "2a", 0.2835, 0.6486, 0.6606], ["O", "2a", 0.3112, 0.2546, 0.056], ["O", "2a", 0.3258, 0.3344, 0.7402]], "relaxed_in": "r²SCAN", "starting_structure": "a calculated one from the Materials Project"}, "ground_state": {"method": "r²SCAN", "program": "dft", "energy_above_hull_meV_per_atom": 11, "magnetic_order": "none"}, "run_times": {"this_property": ["r²SCAN single point with electric field gradients (24 atoms, 128 k-points): 19 s on 16 vCPUs (AMD EPYC)."]}}